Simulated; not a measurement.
{"formula": "AgPN2", "space_group": "I-42d", "property": "second-order optical susceptibility", "method": {"name": "r²SCAN perturbation theory to third order, for the electrons at low frequency with the ions held", "program": "The DFT code, with our own scripts for the figures over directions", "known_error": "In our tests on 17 crystals with gaps over 1.5 eV in r²SCAN, a main entry was typically 15% from the one measured with infrared light and at worst 3 times it, in NaNO₂, and small entries were far rougher."}, "notes": ["The response has local fields but no excitons, and keeps r²SCAN's own gap, which is about 2.5 eV on its k-mesh, though a mesh can miss the band edges.", "d is half of χ⁽²⁾, in Voigt's notation with x, y and z along a, b and c. Symmetry, and Kleinman's at low frequency, gives the entries that aren't listed, and all change sign in the inverted crystal.", "A powder's d is Kurtz and Perry's root mean square over orientations, which ignores phase matching. The largest d is a size, without its sign.", "Miller's ratio is the powder's d over the cube of the mean linear susceptibility.", "The remaining notes are on the crystal's structure and ground state.", "The gap in r²SCAN is typically 20 to 30% too narrow, by our tests."], "structure": {"cell": {"a": 4.868, "c": 7.447}, "sites": [["Ag", "4a", 0, 0, 0], ["P", "4b", 0, 0, 0.5], ["N", "8d", 0.3785, 0.25, 0.125]], "relaxed_in": "r²SCAN", "starting_structure": "a calculated one from the Alexandria database"}, "values": {"powder_d_pm_per_V": 6.09, "largest_d_with_pump_and_harmonic_polarised_alike_pm_per_V": 8.33, "light_polarised_for_that_d": "at θ = 55° from z and φ = 45° from x", "d_pm_per_V": {"d14": 7.21}, "refractive_indices_for_light_polarised": {"across c": 2.367, "along c": 2.31}, "miller_ratio_pm_per_V": 0.066}, "ground_state": {"method": "r²SCAN", "program": "dft", "energy_above_hull_meV_per_atom": 114, "magnetic_order": "none"}, "run_times": {"this_property": ["r²SCAN DFPT Raman tensors and χ⁽²⁾ with their ground state (8 atoms, 4×4×4 k-mesh, further k-points of its own for the field's response): 35 s on 16 vCPUs (AMD EPYC)."]}}